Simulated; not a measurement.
{"formula": "Ca2ScWO6", "space_group": "C2/m", "property": "band gap", "method": {"name": "HSE06, without phonons or spin–orbit coupling", "program": "dft", "known_error": "In our one test on a magnet of a 4d or 5d metal HSE06's gap was about 2 eV wider than the measured one, and in 44 magnetic insulators of 3d metals it missed by 0.7 eV on average."}, "notes": ["Whether the gap is direct is judged in the zone of the magnetic cell, which is twice as large as the crystal's primitive cell and folds its bands.", "Spin–orbit coupling, which is left out, may change this gap.", "An atomic sphere holds only a third to three quarters of a 4d or 5d ion's spin.", "The remaining notes are on the crystal's structure and ground state.", "The gap in r²SCAN+U may be too narrow, but a U on Mo or W can also open a gap in a crystal that is really a metal.", "The magnetic orders were compared without spin–orbit coupling, which is strong on W, and can change which is lowest.", "r²SCAN+U can choose the wrong magnetic order, or give one to a crystal that really has none.", "A U can give moments to a compound with one d electron that really has none, as it does the metal SrVO₃, and VO₂, whose ions really pair."], "caution": "Some of these results are doubtful; see the notes after them.", "structure": {"cell": {"a": 9.564, "b": 5.631, "c": 5.593, "beta": 125.75}, "sites": [["Ca", "4i", 0.2492, 0, 0.7742], ["Sc", "2a", 0, 0, 0], ["W", "2d", 0, 0.5, 0.5], ["O", "4i", 0.2645, 0, 0.3686], ["O", "8j", 0.059, 0.254, 0.805]], "relaxed_in": "r²SCAN+U (U = 3 eV on W)", "starting_structure": "a calculated one from the Alexandria database"}, "values": {"band_gap_eV": 1.26, "gap_type": "indirect", "least_direct_gap_eV": 1.37, "band_gap_with_spin_orbit_eV": null, "sizes_of_the_largest_moments_within_atomic_spheres_μB": {"W": 0.4}}, "ground_state": {"method": "r²SCAN+U", "program": "dft", "energy_above_hull_meV_per_atom": 34, "band_gap_eV": 1.32, "band_gap_with_spin_orbit_eV": 1.29, "magnetic_order": "antiferromagnetic"}, "notes_on_the_results": {"notes": ["HSE06 can hold up moments and open a false gap in a compound of a 4d or 5d metal that is really a metal, as many ruthenates and molybdates are.", "HSE06 with spin–orbit coupling isn't set up here for magnets. The change that the coupling makes in r²SCAN+U would leave a gap of 1.23 eV, but what it does to this partly filled shell there needn't hold in HSE06.", "The remaining notes are on the crystal's structure and ground state.", "The lowest calculated mixture of competing phases rests on the fitted energy of W, with which that metal's compounds are usually off by 0.1 eV for each of its atoms, and seldom by over 0.3. Alloys and other metal-rich compounds of W are left out in r²SCAN+U, and one of them might lower the mixture."]}, "run_times": {"this_property": ["HSE06 single point with band energies, 2 runs (20 atoms, 32 k-points, bands at 1 k-point, spin-polarised): 64 to 69 s each on 16 vCPUs (AMD EPYC).", "PBEsol+U single point, 2 runs (20 atoms, 12 k-points, spin-polarised): 9 s each on 4 vCPUs (AMD EPYC).", "PBEsol+U search for the lowest filling of the orbitals (20 atoms, 12 k-points, spin-polarised, light settings): 36 s on 4 vCPUs (AMD EPYC).", "Together these used 39 vCPU-minutes."]}}